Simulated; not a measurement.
{"formula": "MgO", "space_group": "P6_3/mmc", "property": "relaxed structure and formation energy", "method": {"name": "r²SCAN", "program": "dft", "known_error": "On oxides and halides in our tests, it missed measured formation enthalpies by 0.07 eV per atom and volumes by 1% on average. Its competing phases and elements may have used any of our builds. Put on one zero, their energies agreed within 0.13 meV per atom in nine of ten, but about one magnetic run in fifty ended in another state."}, "notes": ["A learned potential took the relaxation's first steps, and DFT finished it. No distortion of lower symmetry was looked for, except any that an order of spins or orbitals brings, so the crystal may be unstable against one.", "The hull is built from a list of measured and predicted phases of these elements, in the same method. Most of those were relaxed by a learned potential and then loosely by DFT, which in a few left the potential's cell as it was.", "A label such as Mg1 counts that element's sites, in the structure's order.", "The formation energy is relative to hcp Mg and O₂ molecules.", "The relaxed crystal is itself among the listed phases, one from the Materials Project.", "The gap in r²SCAN is typically 20 to 30% too narrow, by our tests."], "values": {"formation_energy_eV_per_atom": -2.929, "energy_above_hull_meV_per_atom": 44, "cohesive_energy_eV_per_atom": 5.2, "band_gap_eV": 5.17, "gap_is_direct": true, "least_direct_gap_eV": 5.17, "density_g_per_cm3": 3.58, "volume_Å3_per_atom": 9.34, "magnetic_order": "none", "dimensions_of_bonding": 3, "is_polar": false, "nearest_neighbours_Å": {"Mg–O": 2.1}, "neighbours": {"Mg1, Mg3 and Mg4": "6 O at 2.10 Å [MgO₆ octahedron]", "Mg2": "6 O at 2.15 Å [MgO₆ trigonal prism]", "O1, O2 and O3": "6 Mg at 2.10 to 2.15 Å"}, "shortest_distances_of_other_pairs_Å": {"Mg–Mg": 2.96}, "lowest_mixture_of_other_formulas": [{"formula": "MgO2", "space_group": "Pa-3", "share_of_atoms": 0.75, "formation_energy_eV_per_atom": -1.87, "structure_is_from": "the Materials Project"}, {"formula": "Mg", "share_of_atoms": 0.25}], "energy_above_that_mixture_meV_per_atom": -1526}, "measured": ["Measured on MgO (Fm-3m): band gap 7.7 eV (approximate).", "Measured on MgO (Fm-3m): band gap 8.0 eV (probably optical gap).", "Measured on MgO (Fm-3m): band gap 7.8 eV (direct).", "Measured on MgO (rock salt, Fm-3m): band gap 7.7 eV.", "Measured on MgO (rock-salt, Fm-3m): band gap 8.0 eV (approximate value).", "Measured on MgO (Fm-3m): band gap 7.8 eV.", "Measured on MgO (Fm-3m): cohesive energy 5.182 eV per atom.", "Measured on MgO (Fm-3m): cohesive energy 998.5 kJ/mol (standard enthalpy of atomisation).", "Measured on MgO (Fm-3m): cohesive energy 1000 kJ/mol.", "Measured on MgO (Fm-3m): density 3.58 g/cm³ (Irtran 5).", "Measured on MgO (periclase, Fm-3m): density 3.6 g/cm³ (specific gravity).", "Measured on MgO (periclase, cubic, Fm-3m): density 3.6 g/cm³.", "Measured on MgO (Fm-3m): formation enthalpy -601.7 kJ/mol (298 K, coarse-crystalline).", "Measured on MgO (NaCl type, Fm-3m): formation enthalpy -3.118 eV/atom (298 K).", "Measured on MgO (Fm-3m): formation enthalpy -601.6 kJ/mol (298 K, microcrystal).", "Measured on MgO (Fm-3m): volume 9.44 Å³/atom (diffraction).", "Measured on MgO (Fm-3m): volume 9.34 Å³/atom (300 K, diffraction).", "Measured on MgO (Fm-3m): volume 9.35 Å³/atom (300 K, diffraction)."], "structure": {"cell": {"a": 2.965, "c": 29.46}, "sites": [["Mg", "2a", 0, 0, 0], ["Mg", "2b", 0, 0, 0.25], ["Mg", "4f", "1/3", "2/3", 0.0825], ["Mg", "4f", "1/3", "2/3", 0.6649], ["O", "4e", 0, 0, 0.1237], ["O", "4f", "1/3", "2/3", 0.2061], ["O", "4f", "1/3", "2/3", 0.5412]], "relaxed_in": "r²SCAN", "before_relaxation": {"source": "a calculated one from the Alexandria database", "space_group": "P6_3/mmc", "cell": {"a": 3.001, "c": 29.811}, "sites": [["Mg", "2a", 0, 0, 0], ["Mg", "2b", 0, 0, 0.25], ["Mg", "4f", "1/3", "2/3", 0.0825], ["Mg", "4f", "1/3", "2/3", 0.665], ["O", "4e", 0, 0, 0.1237], ["O", "4f", "1/3", "2/3", 0.2061], ["O", "4f", "1/3", "2/3", 0.5412]]}}, "notes_on_the_results": {"notes": ["Through its 6 O, each Mg shares edges with 12 Mg, and corners with 6 Mg (Mg–O–Mg 178 to 180°).", "The crystal lies 44 meV per atom above another structure of this formula, a measured one (COD 9006768) in space group Fm-3m. That structure has a formation energy of −2.973 eV per atom and 9.3 Å³ per atom, and is listed with 2 atoms in its primitive cell. On its own mesh of k-points, that structure's gap is 5.7 eV in r²SCAN.", "No moments survive from a start with parallel spins.", "The band gap is direct, at Γ. The valence bands are as high at a point near k = (0.05, 0, 0), to within 0.01 eV. Here k is in the reciprocal axes of the conventional cell."]}, "run_times": {"relaxation_and_ground_state": ["The learned potential PET-MAD, first guess at the structure, which DFT may not use (24 atoms): 11 s on 4 vCPUs (AMD EPYC).", "r²SCAN single point, 2 runs (24 atoms): 19 s (64 k-points, spin-polarised) and 35 s (338 k-points) on 4 vCPUs (AMD EPYC).", "r²SCAN relaxation (24 atoms, 64 k-points, 4 steps): 18 s on 4 vCPUs (AMD EPYC).", "r²SCAN single point with band energies (24 atoms, 64 k-points, bands at 52 k-points): 6 s on 16 vCPUs (AMD EPYC).", "r²SCAN single point with band energies (24 atoms, 64 k-points, bands at 13 k-points): 18 s on 4 vCPUs (AMD EPYC).", "Together these used 8.3 vCPU-minutes."]}}